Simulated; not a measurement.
{"formula": "YTiSi", "space_group": "P4/nmm", "property": "surface energy and work function", "of": {"face": "(0 0 1)", "termination": "Y, with Si at 0.87 Å beneath it as cut"}, "method": {"name": "r²SCAN on a slab", "program": "dft", "known_error": "In our r²SCAN tests on four faces of Fe and Ni, work functions were 0.25 to 1.0 eV too low, and Fe's mean surface energy matched measurement; other magnets' are untested."}, "notes": ["The slab was started in the crystal's magnetic order, and no other was tried at the face.", "The surface stress is rough: in our test on one face of a metal, it went from 0.8 to 1.9 N/m with the mesh and the thickness.", "The moments are sizes, for each element's outermost atoms, however deep those lie. Each is within a sphere whose radius is about 0.4 of its atom's shortest bond, so a change in that bond at the face changes the value by that alone.", "The cut breaks 24.7 Y–Y (3.67 Å) and 12.4 Y–Si (3.19 Å) bonds per nm², for the two new faces together.", "The slab is bare and stoichiometric. A learned potential (PET-OMat) chose its cut and starting positions, from which r²SCAN relaxed it. A reconstruction may have been missed, and no other thickness was tried.", "The remaining notes are on the crystal's structure and ground state.", "r²SCAN can give a metal moments that are too large, or that the real one lacks, and can choose the wrong order."], "values": {"surface_energy_J_per_m2": 0.83, "work_function_eV": 2.79, "tensile_surface_stress_averaged_over_directions_N_per_m": 1.5, "outer_atoms_move_out_from_slab_middle_A": {"Y": -0.08}, "moment_within_spheres_of_topmost_atoms_μB": {"Ti": 0.65}, "their_moment_within_spheres_in_the_crystal_μB": {"Ti": 0.7}}, "structure": {"origin_choice": 2, "cell": {"a": 4.021, "c": 7.678}, "sites": [["Y", "2c", 0.25, 0.25, 0.3485], ["Ti", "2a", 0.75, 0.25, 0], ["Si", "2c", 0.25, 0.25, 0.7644]], "relaxed_in": "r²SCAN", "starting_structure": "a calculated one from the Materials Project", "slab": {"atoms": 12, "thickness_A": 15.4, "surface_cell": {"a": 4.02, "b": 4.02, "gamma": 90.0}}}, "ground_state": {"method": "r²SCAN", "program": "dft", "energy_above_hull_meV_per_atom": 0, "magnetic_order": "ferromagnetic"}, "run_times": {"this_property": ["The learned potential PET-OMat, first guess at the structure, which DFT may not use (6 atoms): 6 s on 4 vCPUs (AMD EPYC).", "The learned potential PET-OMat, screening and relaxations of candidate slabs, 3 runs (at most 96 atoms): from 26 s (1 face) to 2.0 min (12 faces) on 16 vCPUs (AMD EPYC), summing to 3.1 min.", "r²SCAN relaxation in a fixed cell, 3 runs (spin-polarised, cell with vacuum): from 15 s (12 atoms, 81 k-points, 4 steps) to 34 s (18 atoms, 45 k-points, 5 steps) on 16 vCPUs (AMD EPYC), summing to 80 s.", "r²SCAN single point, 6 runs (spin-polarised): from 18 s (6 atoms, 1,764 k-points) to 67 s (18 atoms, 98 k-points, cell with vacuum) on 16 vCPUs (AMD EPYC), summing to 4.2 min.", "Together these used 2.3 vCPU-hours.", "These runs were for 3 cuts of its faces together."]}}